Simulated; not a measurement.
{"formula": "YCmO4", "space_group": "R-3m", "property": "electric field gradients and quadrupole couplings", "method": {"name": "r²SCAN", "program": "dft", "known_error": "In our tests on 74 crystals, none a known magnet or with a U, 83 quadrupole couplings lay typically 10% from the measured ones, but small ones can be far off, and in four salts with nearly degenerate d orbitals Fe's Mössbauer splittings were mostly 1.6 to 3 times too large."}, "notes": ["The gradients are for atoms at rest. Vzz is the tensor's principal value of largest size. A coupling is the size of eQVzz/h, for the isotope's tabulated quadrupole moment Q (Stone, IAEA, INDC(NDS)-0833, 2021). A site's number counts its element's sites in the structure's order.", "Spin–orbit coupling is left out, which can move the gradients at and beside Cm. In our tests it moved some heavy elements' by next to nothing, and Bi's in Bi₂Se₃ by over half.", "The gradients are those of the magnetic state, whose order, uneven filling of the orbitals or slight distortion can give a site a gradient or an asymmetry that the structure's symmetry forbids. Where it makes a site's atoms differ, the largest is given. An NQR line leaves out the hyperfine field of that order, which would split it.", "The remaining notes are on the crystal's structure and ground state.", "Nearly all the compounds of Cm from which the hull is built are copies of like elements' compounds, so a missing competing phase is likelier than usual.", "A partly filled 5f shell has several states in r²SCAN, and a calculation can end in one that is up to 0.1 eV per atom above the lowest, with another gap and another ranking of the magnetic orders.", "The ground state's moments on curium are the spins alone, without the orbital moments that spin–orbit coupling brings. The real moments on curium, and their order, may be quite different, or they may vanish.", "r²SCAN can choose the wrong magnetic order in a metal."], "caution": "Some of these results are doubtful; see the notes after them.", "values": {"sites": {"Y": {"Vzz_1e21_V_per_m2": -1.09, "asymmetry": 0.0}, "Cm": {"Vzz_1e21_V_per_m2": null}, "O1": {"Vzz_1e21_V_per_m2": -2.83, "asymmetry": 0.0, "Vzz_axis": "along c (towards a neighbouring Y)", "isotope": "17O", "quadrupole_coupling_size_MHz": 1.75, "highest_NQR_line_MHz": 0.526}, "O2": {"Vzz_1e21_V_per_m2": 5.42, "asymmetry": 0.0, "Vzz_axis": "along c (towards a neighbouring Cm)", "isotope": "17O", "quadrupole_coupling_size_MHz": 3.35, "highest_NQR_line_MHz": 1.01}}}, "structure": {"cell": {"a": 3.839, "c": 18.15}, "sites": [["Y", "3a", 0, 0, 0], ["Cm", "3b", 0, 0, 0.5], ["O", "6c", 0, 0, 0.1298], ["O", "6c", 0, 0, 0.3795]], "relaxed_in": "r²SCAN", "starting_structure": "a guess, made by putting other elements into another crystal's structure, with its cell estimated from like compounds, by learned potentials and a fit to DFT's volumes"}, "ground_state": {"method": "r²SCAN", "program": "dft", "energy_above_hull_meV_per_atom": 67, "magnetic_order": "ferromagnetic"}, "notes_on_the_results": {"notes": ["In 10²¹ V/m², Vzz comes out as +0.85 (asymmetry 0.00) at Cm. That isn't given as a value, since the f shell may be partly filled, and this calculation can't be relied on for which of its orbitals are filled.", "By Löwdin's projections, O1's p orbital along the axis of Vzz holds 1.66 electrons, and the two across it 1.56 each on average; O2's p orbital along the axis of Vzz holds 1.51 electrons, and the two across it 1.68 each on average. These counts move charge from anions to cations, so they compare only between sites with like neighbours, and to about 0.03 electron. In our tests an imbalance of under 0.2 electron followed the gradient poorly.", "At Y, a coarser mesh of k-points may change the gradient by up to a quarter, or by 0.04 × 10²¹ V/m² where it is small.", "The remaining notes are on the crystal's structure and ground state.", "Another structure of this formula, one built by analogy with a form of SmYO₄, in space group Cm, lies 17 meV per atom below the crystal.", "r²SCAN puts the filled 5f levels of curium too high and the empty ones too low, which can close a gap, and then makes its magnetic order unreliable. Such salts are usually insulators, so the real crystal may well have a gap."]}, "run_times": {"this_property": ["r²SCAN single point with electric field gradients, 2 runs (6 atoms, spin-polarised): 23 s (2,704 k-points) and 47 s (5,324 k-points) on 16 vCPUs (Intel Xeon).", "r²SCAN single point (6 atoms, 1,600 k-points, spin-polarised): 81 s on 4 vCPUs (Intel Xeon).", "Together these used 24 vCPU-minutes."]}}